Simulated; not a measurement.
{"formula": "Cu2Mn3Sn(PO4)6", "space_group": "P1", "property": "effective masses", "method": {"name": "r²SCAN+U without spin–orbit coupling or phonons, as the bare bands' conductivity masses, averaged over each edge's carriers at 300 K", "program": "The DFT code and BoltzTraP2 26.3.1"}, "notes": ["A carrier's mass is the harmonic mean over directions.", "The distance to the next band is the least at one k-point, among the states within 0.1 eV of the edge.", "A density-of-states mass is that of one band with both spins which would hold as many carriers.", "The moments are held in their order, which a real crystal may have lost at 300 K. Another order, even of nearly the same energy, can halve or double a heavy mass.", "Values are capped at 50 mₑ. A heavier mass is only rough, and the interpolation's noise can make it far too light.", "These masses can depend strongly on the U, and with the same U two codes differed by a quarter in one of our tests. Real carriers in such a crystal may hop as small polarons, which are left out.", "Coordinates of k are in the reciprocal axes of the conventional cell.", "The remaining notes are on the crystal's structure and ground state.", "r²SCAN binds monovalent Cu in oxides too weakly against divalent Cu and the metal, by about 0.1 eV for each Cu atom in our test against measurement. So it makes Cu₂O unstable against CuO and Cu, though the real one is stable.", "r²SCAN+U can choose the wrong magnetic order, or give one to a crystal that really has none.", "With a U, an order of the d orbitals can distort a crystal far more than it really does."], "caution": "Some of these results are doubtful; see the notes after them.", "values": {"electron_mass_mₑ": 6.8, "electron_masses_by_direction_mₑ": {"at 10° from a": 3.6, "at 21° from [110]": 6.5, "normal to the ab plane": "over 50"}, "electron_density_of_states_mass_mₑ": 4.3, "effective_density_of_conduction_states_at_300_K_per_cm3": 2.3e+20, "conduction_bottom_at": "zone-boundary point k = (−0.5, 0.5, 0.5)", "distance_to_the_next_conduction_band_of_its_spin_eV": 0.16, "distance_to_the_conduction_bottom_of_the_other_spin_eV": 0.22, "hole_mass_mₑ": 3.4, "hole_masses_by_direction_mₑ": {"at 9° from [101]": 2.3, "at 9° from [110]": 3.4, "at 9° from [011]": 6.4}, "hole_density_of_states_mass_mₑ": 2.3, "effective_density_of_valence_states_at_300_K_per_cm3": 8.9e+19, "valence_top_at": "zone-boundary point k = (−0.5, 0.5, 0.5)", "distance_to_the_next_valence_band_of_its_spin_eV": 0.34, "distance_to_the_valence_top_of_the_other_spin_eV": 0.94}, "structure": {"cell": {"a": 8.265, "b": 8.281, "c": 8.557, "alpha": 93.41, "beta": 116.59, "gamma": 118.34}, "sites": [["Cu", "1a", 0, 0, 0], ["Cu", "1a", 0.0128, 0.5002, 0.5165], ["Mn", "1a", 0.3007, 0.3643, 0.6718], ["Mn", "1a", 0.3008, 0.8705, 0.1697], ["Mn", "1a", 0.7187, 0.1443, 0.8676], ["Sn", "1a", 0.7191, 0.643, 0.368], ["P", "1a", 0.1959, 0.4608, 0.2543], ["P", "1a", 0.2357, 0.9559, 0.4944], ["P", "1a", 0.4842, 0.245, 0.0485], ["P", "1a", 0.5304, 0.7627, 0.9824], ["P", "1a", 0.7897, 0.5432, 0.7613], ["P", "1a", 0.8029, 0.0688, 0.5582], ["O", "1a", 0.0197, 0.2598, 0.0883], ["O", "1a", 0.0475, 0.7504, 0.4667], ["O", "1a", 0.1627, 0.448, 0.4167], ["O", "1a", 0.1779, 0.6205, 0.191], ["O", "1a", 0.2041, 0.9493, 0.3029], ["O", "1a", 0.2108, 0.1137, 0.5529], ["O", "1a", 0.3065, 0.083, 0.0735], ["O", "1a", 0.3541, 0.5995, 0.7923], ["O", "1a", 0.3726, 0.3217, 0.9178], ["O", "1a", 0.4138, 0.4887, 0.3102], ["O", "1a", 0.4158, 0.8282, 0.0371], ["O", "1a", 0.4465, 0.9797, 0.6425], ["O", "1a", 0.5636, 0.4999, 0.6792], ["O", "1a", 0.5905, 0.169, 0.9881], ["O", "1a", 0.598, 0.0417, 0.4104], ["O", "1a", 0.6689, 0.7139, 0.1346], ["O", "1a", 0.6768, 0.4008, 0.2442], ["O", "1a", 0.7032, 0.9263, 0.9514], ["O", "1a", 0.8099, 0.3822, 0.828], ["O", "1a", 0.8273, 0.9013, 0.52], ["O", "1a", 0.8355, 0.5514, 0.6006], ["O", "1a", 0.8355, 0.0805, 0.7532], ["O", "1a", 0.957, 0.7421, 0.9201], ["O", "1a", 0.9949, 0.2666, 0.5856]], "relaxed_in": "r²SCAN+U (U = 1.7 eV on Mn)", "starting_structure": "a calculated one from the Alexandria database"}, "ground_state": {"method": "r²SCAN+U", "program": "dft", "energy_above_hull_meV_per_atom": 58, "magnetic_order": "ferrimagnetic"}, "notes_on_the_results": {"notes": ["Electrons, whose edge lies at the zone-boundary point k = (−0.5, 0.5, 0.5): 3.59 mₑ at 10° from a, 6.54 at 21° from [110] and 100 normal to the ab plane, with a harmonic mean of 6.80. Their density-of-states mass, that of one band with both spins which would hold as many carriers as all their valleys do, is 4.35 mₑ. At the edge's own wavevector, the next band of its spin lies 0.23 eV higher. Among the states within 0.1 eV of the edge, that vertical distance falls to about 0.16 eV. The other spin's edge lies about 0.22 eV higher.", "HSE06 puts the conduction bottom at zone-boundary point k = (0.5, 0, 0), so the electrons' masses may differ from these.", "The gap of these bands, 0.39 eV, is well under HSE06's, 1.77, but HSE06 can overstate the gaps of such compounds, so either may be the nearer.", "The real crystal may be a metal, without these band edges.", "The remaining notes are on the crystal's structure and ground state.", "The crystal's relaxation began in space group R3 with 36 atoms in the primitive cell, and didn't keep that symmetry.", "The crystal has moments on Cu, which has no U, and in our tests on such compounds the gap in r²SCAN+U was typically a third of HSE06's."], "on_the_method": {"known_error": "We have no test on magnets or on bands as narrow as its electrons' and holes', whose masses depend strongly on the functional and the U, and whose real carriers often hop as small polarons."}}, "run_times": {"this_property": ["r²SCAN+U single point with band energies, 5 runs (36 atoms, 5×5×5 k-mesh, spin-polarised): from 1.7 min (bands at 64 k-points) to 6.8 min (bands at 320 k-points) on 16 vCPUs (AMD EPYC), summing to 24 min.", "BoltzTraP2, band interpolation and Boltzmann transport (36 atoms, 5 bands, 379 irreducible k-points): 6 s on 4 vCPUs (AMD EPYC).", "Together these used 6.4 vCPU-hours."]}}